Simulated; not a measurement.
{"material": "AlN with Ca on 33.3% of the cation sites and V on 16.7% of the cation sites, stress-free", "series": ["AlN with 16 X on cation sites and 8 V on cation sites, in a cell of 48 formula units, stress-free: the element X changes", "AlN with 16 Ca on cation sites and 8 X on cation sites, in a cell of 48 formula units, stress-free: the element X changes", "AlN with 2n Ca on cation sites and n V on cation sites, in a cell of 48 formula units, stress-free: the number n changes"], "method": "Plane-wave PAW DFT in our DFT code, with static nuclei, in a neutral periodic cell of 48 formula units, Al24Ca16V8N48. Structures were searched with the learned potential PET-MAD, which also proposed the steps, and relaxed on r²SCAN+rVV10's forces at the k-point (¼, ¼, ¼). Values in r²SCAN, PBEsol and LDA are each relaxed again in that functional, on its own lattice, and HSE06's are single points on the r²SCAN+rVV10 structures. Energies, gaps and charges are taken on four k-points that include Γ, after a search for lower electronic states, which also tries spin in the main method, and in the others if the gap is narrow. A gap is between the last filled and the first empty level there, a defect's included. The smooth cutoff is centred at 570 eV, or 510 eV in HSE06. The cell's size and c/a are free, and it keeps its hexagonal or cubic shape. The cations are in one fixed quasi-random arrangement. Coordinations are Hoppe's effective ones, with their weighted bond lengths. The layered structure is the wurtzite's own cell, relaxed with each column's mean buckling held at zero, so it needn't be a minimum. Rock salt and zinc blende have a quasi-random arrangement of their own. Two cells' levels are lined up by the mean electrostatic potential at their N atoms. There is no vibrational, surface or interface energy.", "known_errors": ["The checks against measurements give mean differences, for r²SCAN+rVV10 unless another method is named. Our marks were set beforehand. A value's is in brackets, and changes between compositions or stresses have to be within 50% of their size, with 80% going the right way.", "The lattice constant a, against AlScN and GaScN films: 0.8% off on 13 values (mark 1%); the changes are 31% off; 9 of 9 go the right way. This met our marks.", "The ratio c/a, against AlScN, AlBN, GaScN and ZnMgO films: 0.9% off on 20 values (mark 1.5%); the changes are 33% off; 12 of 12 go the right way. This met our marks.", "The HSE06 gap, against AlScN, AlBN, AlYN and ZnMgO films: 12% off on 13 values (mark 10%); the changes are 39% off; 7 of 8 go the right way. This missed our marks.", "The dopant's share past which rock salt is lower than wurtzite, against where it first appears in films: 33% off on 4 values (mark 25%). This missed our marks. It's 49% against 35 to 40% in AlScN, 37% against 58% in ZnMgO, and 19% against 30% in AlCrN.", "Other dopants weren't checked, nor the effects of vacancies or strain.", "VASP's r²SCAN+rVV10 differs by 1% on 7 energies (of 339 meV per formula unit on average).", "In undoped crystals, on 33 energies (of 350 meV per formula unit on average), the differences from the RPA are 3% for r²SCAN+rVV10, 5% for r²SCAN, 9% for PBEsol, 6% for LDA and 4% for HSE06.", "A doped cell's stress-free phases are searched twice, the second time harder. So a lower form may remain.", "Another quasi-random arrangement of the dopants changed 36 energies between phases by 5% on average, and 27 meV per formula unit at most."], "doubts": ["Some of these results are doubtful; see the notes after them."], "energy_over_the_wurtzite_phase_meV_per_formula_unit": {"rock salt": {"r²SCAN+rVV10": 103.4, "PBEsol": 61.1, "LDA": 34.9, "HSE06": 137.9, "methods_agree_on_the_sign": "yes among these, but there is no value in r²SCAN"}, "zinc blende": {"r²SCAN+rVV10": 32.7, "r²SCAN": 35.7, "PBEsol": 31.7, "LDA": 30.6, "HSE06": 38.6, "methods_agree_on_the_sign": "yes"}}, "lowest_of_these": {"r²SCAN+rVV10": "wurtzite", "r²SCAN": "wurtzite", "PBEsol": "wurtzite", "LDA": "wurtzite", "HSE06": "wurtzite"}, "changes": {"from": "AlN, stress-free", "the rock salt phase's energy over the wurtzite phase's, in meV per formula unit": {"r²SCAN+rVV10": -197.5, "PBEsol": -147.6, "LDA": -159.1, "HSE06": -152.5, "methods_agree_on_the_sign": "yes among these, but there is no value in r²SCAN"}, "the zinc blende phase's energy over the wurtzite phase's, in meV per formula unit": {"r²SCAN+rVV10": -15.2, "r²SCAN": -12.6, "PBEsol": -12.8, "LDA": -14.5, "HSE06": -13.7, "methods_agree_on_the_sign": "yes"}, "the wurtzite phase's gap, in eV": {"r²SCAN+rVV10": -3.99, "r²SCAN": -3.98, "PBEsol": -3.36, "LDA": -3.7, "HSE06": -4.01, "methods_agree_on_the_sign": "yes"}, "the wurtzite phase's last filled and first empty levels, in eV": {"HSE06": [1.7, -2.31]}}, "phases": {"wurtzite": {"search": "PET-MAD relaxed 51 starts, of which 51 kept this phase, and r²SCAN+rVV10 refined 3.", "r²SCAN+rVV10": {"a_A": 3.322, "c_A": 5.334, "c_over_a": 1.606, "mean_u": 0.3893, "least_and_most_buckling_of_a_column_A": [-0.06, 0.94], "volume_per_cation_site_A3": 25.48, "by_element": {"Al": {"coordination": 3.6, "bond_A": 1.897, "bader_charge_e": 2.48}, "V": {"coordination": 3.7, "bond_A": 1.81, "bader_charge_e": 1.94}, "Ca": {"coordination": 3.9, "bond_A": 2.298, "bader_charge_e": 1.44}, "N": {"coordination": 2.8, "bond_A": 1.891, "bader_charge_e": -2.04}}}, "r²SCAN": {"a_A": 3.334, "c_A": 5.342}, "PBEsol": {"a_A": 3.325, "c_A": 5.318}, "LDA": {"a_A": 3.292, "c_A": 5.269}, "gap_eV": {"r²SCAN+rVV10": 0.9, "r²SCAN": 0.92, "PBEsol": 0.75, "LDA": 0.72, "HSE06": 1.62}}, "layered hexagonal (held flat)": {"not_found": "In r²SCAN+rVV10 it distorted past our own limit of 0.40 Å rms. It ended 0.53 Å rms from that lattice's sites. That end lies at +100.8 meV per formula unit from the wurtzite phase."}, "rock salt": {"search": "PET-MAD relaxed 27 starts, of which 0 kept this phase, and r²SCAN+rVV10 refined 2.", "r²SCAN+rVV10": {"a_A": 4.438, "volume_per_cation_site_A3": 21.85, "by_element": {"Al": {"coordination": 4.5, "bond_A": 1.991, "bader_charge_e": 2.48}, "V": {"coordination": 3.5, "bond_A": 1.843, "bader_charge_e": 1.96}, "Ca": {"coordination": 5.5, "bond_A": 2.375, "bader_charge_e": 1.43}, "N": {"coordination": 3.4, "bond_A": 1.979, "bader_charge_e": -2.04}}}, "PBEsol": {"a_A": 4.419}, "LDA": {"a_A": 4.37}, "gap_eV": {"r²SCAN+rVV10": 1.42, "PBEsol": 1.18, "LDA": 1.13, "HSE06": 2.2}, "last_filled_and_first_empty_levels'_shifts_from_the_wurtzite_phase_eV": {"HSE06": [-0.49, 0.08]}}, "zinc blende": {"search": "PET-MAD relaxed 51 starts, of which 51 kept this phase, and r²SCAN+rVV10 refined 2.", "r²SCAN+rVV10": {"a_A": 4.654, "volume_per_cation_site_A3": 25.2, "by_element": {"Al": {"coordination": 3.8, "bond_A": 1.906, "bader_charge_e": 2.47}, "V": {"coordination": 3.6, "bond_A": 1.806, "bader_charge_e": 1.94}, "Ca": {"coordination": 3.9, "bond_A": 2.297, "bader_charge_e": 1.43}, "N": {"coordination": 2.9, "bond_A": 1.894, "bader_charge_e": -2.04}}}, "r²SCAN": {"a_A": 4.664}, "PBEsol": {"a_A": 4.653}, "LDA": {"a_A": 4.61}, "gap_eV": {"r²SCAN+rVV10": 0.54, "r²SCAN": 0.56, "PBEsol": 0.45, "LDA": 0.44, "HSE06": 1.25}, "last_filled_and_first_empty_levels'_shifts_from_the_wurtzite_phase_eV": {"HSE06": [0.01, -0.37]}}}, "r²SCAN+rVV10_structure_of_the_wurtzite_phase": {"cell_A": [[9.965, 0.0, 0.0], [0.0, 11.507, 0.0], [0.0, 0.0, 10.667]], "fractional_positions": {"Al": "0.9882 0.0205 0.9960; 0.1495 0.2435 0.9872; 0.0012 0.0007 0.5081; 0.1756 0.2603 0.5020; 0.0113 0.1705 0.7428; 0.1559 0.4177 0.7555; 0.0086 0.6610 0.2706; 0.0039 0.4889 0.5147; 0.9696 0.6491 0.7424; 0.3374 0.1567 0.2522; 0.5194 0.4705 0.2170; 0.5184 0.2633 0.4081; 0.5121 0.9304 0.2727; 0.5102 0.9039 0.7585; 0.8211 0.2453 0.8973; 0.6755 0.0003 0.5052; 0.8474 0.2501 0.5122; 0.6397 0.1446 0.7409; 0.8206 0.4194 0.7251; 0.6619 0.4941 0.9928; 0.8456 0.9197 0.2749; 0.6892 0.4874 0.4894; 0.8445 0.7459 0.5019; 0.6588 0.6465 0.7341", "V": "0.0064 0.1566 0.2546; 0.1582 0.7549 0.5121; 0.1608 0.9270 0.7455; 0.3223 0.1656 0.7587; 0.3335 0.6851 0.2760; 0.3208 0.6751 0.7530; 0.6925 0.1500 0.2747; 0.6868 0.6872 0.2652", "Ca": "0.1716 0.4102 0.2564; 0.9735 0.4854 0.9884; 0.1074 0.7701 0.0003; 0.1793 0.9228 0.2643; 0.3419 0.9862 0.9808; 0.5063 0.2365 0.0189; 0.3531 0.0276 0.5151; 0.5079 0.4152 0.7864; 0.3007 0.5184 0.0022; 0.4956 0.7312 0.0075; 0.3564 0.4923 0.5018; 0.5199 0.7545 0.4962; 0.6822 0.0031 0.0191; 0.8219 0.4187 0.2556; 0.8014 0.7278 0.0038; 0.8340 0.9083 0.7616", "N": "0.9873 0.0120 0.1983; 0.1612 0.2117 0.1745; 0.0139 0.1592 0.4381; 0.1541 0.4124 0.4675; 0.0260 0.0180 0.6806; 0.1711 0.2480 0.6849; 0.9906 0.1705 0.9236; 0.1570 0.3895 0.9268; 0.0003 0.5214 0.1991; 0.1786 0.7333 0.2158; 0.0091 0.6680 0.4563; 0.1502 0.9034 0.4747; 0.9934 0.4918 0.6931; 0.1557 0.7595 0.6872; 0.9757 0.6584 0.9064; 0.1308 0.9464 0.9011; 0.3683 0.0076 0.2012; 0.5346 0.2081 0.2348; 0.3370 0.2121 0.4177; 0.5576 0.4191 0.3847; 0.3279 0.9990 0.7306; 0.4737 0.2201 0.7034; 0.3077 0.1776 0.9203; 0.5046 0.4267 0.0478; 0.3520 0.5414 0.2358; 0.5081 0.7615 0.2455; 0.3067 0.6880 0.4489; 0.5257 0.9369 0.4403; 0.3084 0.5203 0.7254; 0.4856 0.7414 0.7055; 0.3003 0.6996 0.9077; 0.5296 0.9020 0.9249; 0.6863 0.9995 0.2383; 0.8473 0.2187 0.2144; 0.6882 0.1684 0.4499; 0.8496 0.4059 0.4696; 0.6420 0.9971 0.6760; 0.8428 0.2444 0.6944; 0.6724 0.1623 0.9050; 0.7831 0.4004 0.9038; 0.6790 0.5649 0.1680; 0.8462 0.7609 0.2336; 0.7083 0.6454 0.4245; 0.8452 0.9176 0.4583; 0.6642 0.4960 0.6585; 0.8169 0.7230 0.6713; 0.6371 0.6199 0.8989; 0.8690 0.9101 0.9756"}}, "notes_on_the_results": {"doubts": ["In r²SCAN, the rock salt phase distorted past our own limit of 0.40 Å rms. It ended 0.41 Å rms from that lattice's sites."]}, "run_times": ["one phase's search with PET-MAD, and its r²SCAN+rVV10 relaxations in our DFT code, 6 runs (96 atoms): 110 to 656 s each on 8 vCPUs (AMD EPYC, Intel Xeon).", "one route's r²SCAN+rVV10 relaxations and elastic bands in our DFT code, with starts and steps from PET-MAD (96 atoms): 2,129 s on 8 vCPUs (Intel Xeon).", "r²SCAN+rVV10 single points in our DFT code, with a search for lower electronic states and Bader charges (96 atoms): 1,934 s on 8 vCPUs (Intel Xeon).", "the phases, bands and saddle relaxed again in r²SCAN, in our DFT code, with steps from PET-MAD (96 atoms): 158 s on 8 vCPUs (Intel Xeon).", "r²SCAN single points in our DFT code, with a search for lower electronic states (96 atoms): 494 s on 8 vCPUs (Intel Xeon).", "the phases, bands and saddle relaxed again in PBEsol, in our DFT code, with steps from PET-MAD (96 atoms): 262 s on 8 vCPUs (Intel Xeon).", "PBEsol single points in our DFT code, with a search for lower electronic states (96 atoms): 270 s on 8 vCPUs (Intel Xeon).", "the phases, bands and saddle relaxed again in LDA, in our DFT code, with steps from PET-MAD (96 atoms): 195 s on 8 vCPUs (Intel Xeon).", "LDA single points in our DFT code, with a search for lower electronic states (96 atoms): 192 s on 8 vCPUs (Intel Xeon).", "HSE06 single points in our DFT code, with a search for lower electronic states (96 atoms): 2,435 s on 16 vCPUs (AMD EPYC)."]}